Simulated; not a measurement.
{"formula": "CsLi2I3", "space_group": "P-4m2", "property": "effective masses", "method": {"name": "r²SCAN+rVV10 without spin–orbit coupling or phonons, as the bare bands' conductivity masses, averaged over each edge's carriers at 300 K", "program": "The DFT code and BoltzTraP2 26.3.1", "known_error": "In our tests against HSE06 with spin–orbit coupling, r²SCAN's mean masses were 8% off for the electrons of 12 semiconductors and 13% off for the holes of nine, which were mostly too light."}, "notes": ["A carrier's mass is the harmonic mean over directions.", "The distance to the next band is the least at one k-point, among the states within 0.1 eV of the edge.", "Spin–orbit coupling on its heavy atoms can change the masses markedly.", "Spin–orbit coupling splits a degenerate valence top, and can make the holes' density-of-states mass lighter.", "The remaining notes are on the crystal's structure and ground state.", "The gap of a halide in r²SCAN+rVV10 is typically 25 to 35% too narrow, by our tests.", "With spin–orbit coupling a gap in r²SCAN+rVV10 is usually too narrow, so it needn't be nearer the real one than the gap without."], "values": {"electron_mass_mₑ": 0.59, "electron_masses_by_direction_mₑ": {"in the ab plane": 0.44, "along c": 2.1}, "electron_density_of_states_mass_mₑ": 0.63, "effective_density_of_conduction_states_at_300_K_per_cm3": 1.3e+19, "conduction_bottom_at": "Γ", "distance_to_the_next_conduction_band_eV": 0.09, "hole_mass_mₑ": 2.9, "hole_masses_by_direction_mₑ": {"in the ab plane": 2.0, "along c": 25}, "hole_density_of_states_mass_mₑ": 12, "effective_density_of_valence_states_at_300_K_per_cm3": 1.1e+21, "valence_top_at": "Γ", "distance_to_the_next_valence_band_eV": 0.0}, "structure": {"cell": {"a": 4.529, "c": 10.781}, "sites": [["Cs", "1a", 0, 0, 0], ["Li", "2g", 0, 0.5, 0.356], ["I", "1d", 0, 0, 0.5], ["I", "2f", 0.5, 0.5, 0.2058]], "relaxed_in": "r²SCAN+rVV10", "starting_structure": "a calculated one from the Materials Project"}, "ground_state": {"method": "r²SCAN+rVV10", "program": "dft", "energy_above_hull_meV_per_atom": 5, "magnetic_order": "none"}, "notes_on_the_results": {"notes": ["Two bands meet at the valence top, to within 5 meV."]}, "run_times": {"this_property": ["r²SCAN+rVV10 single point with band energies, 2 runs (6 atoms, 75 k-points): 10 s (bands at 25 k-points) and 14 s (bands at 40 k-points) on 4 vCPUs (Intel Xeon).", "r²SCAN+rVV10 single point with band energies, 4 runs (6 atoms, 75 k-points): from 10 s (bands at 178 k-points) to 20 s (bands at 251 k-points) on 16 vCPUs (Intel Xeon), summing to 60 s.", "BoltzTraP2, band interpolation and Boltzmann transport (6 atoms, 7 bands, 462 irreducible k-points): 14 s on 4 vCPUs (AMD EPYC).", "Together these used 19 vCPU-minutes."]}}